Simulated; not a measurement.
{"series": "Core levels of the products of the adsorption of compounds of Mo on Ru(0001), with a quarter layer of O in hcp hollows (2×2)", "what_changes": "the ligands", "about": "These values are gathered from the members' own records, and the series may have further members that aren't given here. A pair of members is compared in the methods that have both. The methods disagree on it if two put it in opposite orders, each by more than any stated margin, and it's otherwise too close to tell if one is within that margin. Signs are counted likewise. A percentage is null where the mean size is within the margin. Agreement between methods doesn't show that they're right.", "quantities": [{"quantity": "Mo 3d5/2 binding energy from the Fermi level, in eV", "methods_and_checks": ["Plane-wave PAW DFT in VASP 6.6.1, as the difference of total energies with and without a core hole, corrected on a surface for the hole's periodic images. Each functional takes the same structure, which r²SCAN+rVV10 in our DFT code relaxed, mostly from a learned potential's proposal. Each element's binding energies are tied to one measured line, so the functionals' agreement on their size shows little, and it's their changes between members that test them. The runs have a frozen core, and on our test molecules r²SCAN's 2p shifts of Al, Si, P and S were on average 6 to 7% larger than all-electron PySCF's, by up to 0.6 eV, and some metals' were off by as large a share or more. A small shift whose initial- and final-state parts nearly cancel can be off by a larger one. A member with unlike atoms of an element gives the sort that its note names. Unless the quantity names an element, that atom can be of another element from one member to the next, as the one that binds comes first. Outside metals each face has its own zero, its vacuum level, so a change of binding energy between faces includes that of their potentials, and spectra wouldn't show it as it stands. Members can differ in their site and coverage, and their own records have the known errors."], "members": [{"member": "MoO2Cl2", "note": "3d5/2 of Mo in ClMoO2, bonded to 2 O and Cl, and to O of the surface; its sort is unchecked against measurements", "r²SCAN": 229.93, "RPBE": 229.73, "PBEsol": 229.69}, {"member": "MoOCl4", "note": "3d5/2 of Mo in Cl3MoO, bonded to O and 3 Cl, and to O and Ru of the surface; its sort is unchecked against measurements", "r²SCAN": 229.3, "RPBE": 229.21, "PBEsol": 229.2}, {"member": "MoCl5", "note": "3d5/2 of Mo in Cl4Mo, bonded to 4 Cl, and to 3 Ru of the surface; its sort is unchecked against measurements", "r²SCAN": 228.65, "RPBE": 228.51, "PBEsol": 228.5}, {"member": "Mo(C6H6)2", "note": "3d5/2 of Mo in C6H6Mo, bonded to 6 C, and to O and 3 Ru of the surface; its sort is unchecked against measurements", "r²SCAN": 228.01, "RPBE": 228.0, "PBEsol": 228.02}], "agreement": {"margin": 0.1, "all methods": {"on_each_member's_sign": {"agree": 4, "disagree": 0}, "on_each_pair's_order": {"agree": 6, "disagree": 0}}, "RPBE against r²SCAN": {"on_each_member's_sign": {"agree": 4, "disagree": 0}, "on_each_pair's_order": {"agree": 6, "disagree": 0}, "mean_difference": -0.11, "mean_absolute_difference_as_percent_of_the_mean_size": 0.0, "mean_absolute_difference_in_changes_between_members_as_percent_of_their_mean_size": 9.7}, "PBEsol against r²SCAN": {"on_each_member's_sign": {"agree": 4, "disagree": 0}, "on_each_pair's_order": {"agree": 6, "disagree": 0}, "mean_difference": -0.12, "mean_absolute_difference_as_percent_of_the_mean_size": 0.1, "mean_absolute_difference_in_changes_between_members_as_percent_of_their_mean_size": 12.5}}}, {"quantity": "shift of the named atom's line from the free molecule's, in eV", "methods_and_checks": ["Plane-wave PAW DFT in VASP 6.6.1, as the difference of total energies with and without a core hole, corrected on a surface for the hole's periodic images. Each functional takes the same structure, which r²SCAN+rVV10 in our DFT code relaxed, mostly from a learned potential's proposal. Each element's binding energies are tied to one measured line, so the functionals' agreement on their size shows little, and it's their changes between members that test them. The runs have a frozen core, and on our test molecules r²SCAN's 2p shifts of Al, Si, P and S were on average 6 to 7% larger than all-electron PySCF's, by up to 0.6 eV, and some metals' were off by as large a share or more. A small shift whose initial- and final-state parts nearly cancel can be off by a larger one. A member with unlike atoms of an element gives the sort that its note names. Unless the quantity names an element, that atom can be of another element from one member to the next, as the one that binds comes first. Outside metals each face has its own zero, its vacuum level, so a change of binding energy between faces includes that of their potentials, and spectra wouldn't show it as it stands. Members can differ in their site and coverage, and their own records have the known errors."], "members": [{"member": "MoO2Cl2", "note": "3d5/2 of Mo in ClMoO2, bonded to 2 O and Cl, and to O of the surface; counted from free MoO2Cl2's Mo bonded to 2 O and 2 Cl; its sort is unchecked against measurements", "r²SCAN": -4.48, "RPBE": -4.4, "PBEsol": -4.15}, {"member": "MoOCl4", "note": "3d5/2 of Mo in Cl3MoO, bonded to O and 3 Cl, and to O and Ru of the surface; counted from free MoOCl4's Mo bonded to O and 4 Cl; its sort is unchecked against measurements", "r²SCAN": -5.56, "RPBE": -5.33, "PBEsol": -5.03}, {"member": "Mo(C6H6)2", "note": "3d5/2 of Mo in C6H6Mo, bonded to 6 C, and to O and 3 Ru of the surface; counted from free Mo(C6H6)2's Mo bonded to 12 C; its sort is unchecked against measurements", "r²SCAN": 0.8, "RPBE": 0.57, "PBEsol": 0.76}], "agreement": {"margin": 0.1, "all methods": {"on_each_member's_sign": {"agree": 3, "disagree": 0}, "on_each_pair's_order": {"agree": 3, "disagree": 0}}, "RPBE against r²SCAN": {"on_each_member's_sign": {"agree": 3, "disagree": 0}, "on_each_pair's_order": {"agree": 3, "disagree": 0}, "mean_difference": 0.0267, "mean_absolute_difference_as_percent_of_the_mean_size": 5.0, "mean_absolute_difference_in_changes_between_members_as_percent_of_their_mean_size": 7.2}, "PBEsol against r²SCAN": {"on_each_member's_sign": {"agree": 3, "disagree": 0}, "on_each_pair's_order": {"agree": 3, "disagree": 0}, "mean_difference": 0.273, "mean_absolute_difference_as_percent_of_the_mean_size": 8.3, "mean_absolute_difference_in_changes_between_members_as_percent_of_their_mean_size": 9.0}}}, {"quantity": "Cl 2p3/2 binding energy from the Fermi level, in eV", "methods_and_checks": ["Plane-wave PAW DFT in VASP 6.6.1, as the difference of total energies with and without a core hole, corrected on a surface for the hole's periodic images. Each functional takes the same structure, which r²SCAN+rVV10 in our DFT code relaxed, mostly from a learned potential's proposal. Each element's binding energies are tied to one measured line, so the functionals' agreement on their size shows little, and it's their changes between members that test them. The runs have a frozen core, and on our test molecules r²SCAN's 2p shifts of Al, Si, P and S were on average 6 to 7% larger than all-electron PySCF's, by up to 0.6 eV, and some metals' were off by as large a share or more. A small shift whose initial- and final-state parts nearly cancel can be off by a larger one. A member with unlike atoms of an element gives the sort that its note names. Unless the quantity names an element, that atom can be of another element from one member to the next, as the one that binds comes first. Outside metals each face has its own zero, its vacuum level, so a change of binding energy between faces includes that of their potentials, and spectra wouldn't show it as it stands. Members can differ in their site and coverage, and their own records have the known errors."], "members": [{"member": "MoO2Cl2", "note": "2p3/2 of Cl, bonded to 2 Ru of the surface; its sort is unchecked against measurements", "r²SCAN": 198.25, "RPBE": 198.33, "PBEsol": 198.4}, {"member": "MoOCl4", "note": "2p3/2 of Cl, bonded to 3 Ru of the surface; its sort is unchecked against measurements", "r²SCAN": 198.41, "RPBE": 198.51, "PBEsol": 198.59}, {"member": "MoCl5", "note": "2p3/2 of Cl, bonded to 3 Ru of the surface; its sort is unchecked against measurements", "r²SCAN": 198.35, "RPBE": 198.45, "PBEsol": 198.52}], "agreement": {"margin": 0.1, "all methods": {"on_each_member's_sign": {"agree": 3, "disagree": 0}, "on_each_pair's_order": {"agree": 1, "disagree": 0, "too_close_to_tell": 2}}, "RPBE against r²SCAN": {"on_each_member's_sign": {"agree": 3, "disagree": 0}, "on_each_pair's_order": {"agree": 1, "disagree": 0, "too_close_to_tell": 2}, "mean_difference": 0.0933, "mean_absolute_difference_as_percent_of_the_mean_size": 0.0, "mean_absolute_difference_in_changes_between_members_as_percent_of_their_mean_size": 12.5}, "PBEsol against r²SCAN": {"on_each_member's_sign": {"agree": 3, "disagree": 0}, "on_each_pair's_order": {"agree": 1, "disagree": 0, "too_close_to_tell": 2}, "mean_difference": 0.167, "mean_absolute_difference_as_percent_of_the_mean_size": 0.1, "mean_absolute_difference_in_changes_between_members_as_percent_of_their_mean_size": 18.8}}}, {"quantity": "O 1s binding energy from the Fermi level, in eV", "methods_and_checks": ["Plane-wave PAW DFT in VASP 6.6.1, as the difference of total energies with and without a core hole, corrected on a surface for the hole's periodic images. Each functional takes the same structure, which r²SCAN+rVV10 in our DFT code relaxed, mostly from a learned potential's proposal. Each element's binding energies are tied to one measured line, so the functionals' agreement on their size shows little, and it's their changes between members that test them. The runs have a frozen core, and on our test molecules r²SCAN's 2p shifts of Al, Si, P and S were on average 6 to 7% larger than all-electron PySCF's, by up to 0.6 eV, and some metals' were off by as large a share or more. A small shift whose initial- and final-state parts nearly cancel can be off by a larger one. A member with unlike atoms of an element gives the sort that its note names. Unless the quantity names an element, that atom can be of another element from one member to the next, as the one that binds comes first. Outside metals each face has its own zero, its vacuum level, so a change of binding energy between faces includes that of their potentials, and spectra wouldn't show it as it stands. Members can differ in their site and coverage, and their own records have the known errors."], "members": [{"member": "MoO2Cl2", "note": "1s of O in ClMoO2, bonded to Mo, and to Ru of the surface; its sort is unchecked against measurements", "r²SCAN": 529.93, "RPBE": 529.98, "PBEsol": 530.17}, {"member": "MoOCl4", "note": "1s of O in Cl3MoO, bonded to Mo; its sort is unchecked against measurements", "r²SCAN": 530.11, "RPBE": 530.13, "PBEsol": 530.28}], "agreement": {"margin": 0.1, "all methods": {"on_each_member's_sign": {"agree": 2, "disagree": 0}, "on_each_pair's_order": {"agree": 1, "disagree": 0}}, "RPBE against r²SCAN": {"on_each_member's_sign": {"agree": 2, "disagree": 0}, "on_each_pair's_order": {"agree": 1, "disagree": 0}, "mean_difference": 0.035, "mean_absolute_difference_as_percent_of_the_mean_size": 0.0, "mean_absolute_difference_in_changes_between_members_as_percent_of_their_mean_size": 16.7}, "PBEsol against r²SCAN": {"on_each_member's_sign": {"agree": 2, "disagree": 0}, "on_each_pair's_order": {"agree": 1, "disagree": 0}, "mean_difference": 0.205, "mean_absolute_difference_as_percent_of_the_mean_size": 0.0, "mean_absolute_difference_in_changes_between_members_as_percent_of_their_mean_size": 38.9}}}, {"quantity": "shift from the substrate's own line, of a surface atom that the species has changed, in eV", "methods_and_checks": ["Plane-wave PAW DFT in VASP 6.6.1, as the difference of total energies with and without a core hole, corrected on a surface for the hole's periodic images. Each functional takes the same structure, which r²SCAN+rVV10 in our DFT code relaxed, mostly from a learned potential's proposal. Each element's binding energies are tied to one measured line, so the functionals' agreement on their size shows little, and it's their changes between members that test them. The runs have a frozen core, and on our test molecules r²SCAN's 2p shifts of Al, Si, P and S were on average 6 to 7% larger than all-electron PySCF's, by up to 0.6 eV, and some metals' were off by as large a share or more. A small shift whose initial- and final-state parts nearly cancel can be off by a larger one. A member with unlike atoms of an element gives the sort that its note names. Unless the quantity names an element, that atom can be of another element from one member to the next, as the one that binds comes first. Outside metals each face has its own zero, its vacuum level, so a change of binding energy between faces includes that of their potentials, and spectra wouldn't show it as it stands. Members can differ in their site and coverage, and their own records have the known errors."], "members": [{"member": "MoO2Cl2", "note": "3d5/2 of surface Ru bonded to 9 Ru, and to O of the species; its sort is unchecked against measurements", "r²SCAN": -0.08, "RPBE": -0.07, "PBEsol": -0.05}, {"member": "MoOCl4", "note": "3d5/2 of surface Ru bonded to 9 Ru, and to Cl of the species; its sort is unchecked against measurements", "r²SCAN": -0.32, "RPBE": -0.28, "PBEsol": -0.26}, {"member": "MoCl5", "note": "3d5/2 of surface Ru bonded to 9 Ru, and to Cl of the species; its sort is unchecked against measurements", "r²SCAN": -0.42, "RPBE": -0.38, "PBEsol": -0.35}, {"member": "Mo(C6H6)2", "note": "3d5/2 of surface Ru bonded to O and 9 Ru, and to Mo of the species; its sort is unchecked against measurements", "r²SCAN": 0.09, "RPBE": 0.08, "PBEsol": 0.07}], "agreement": {"margin": 0.1, "all methods": {"on_each_member's_sign": {"agree": 2, "disagree": 0, "too_close_to_tell": 2}, "on_each_pair's_order": {"agree": 5, "disagree": 0, "too_close_to_tell": 1}}, "RPBE against r²SCAN": {"on_each_member's_sign": {"agree": 2, "disagree": 0, "too_close_to_tell": 2}, "on_each_pair's_order": {"agree": 5, "disagree": 0, "too_close_to_tell": 1}, "mean_difference": 0.02, "mean_absolute_difference_as_percent_of_the_mean_size": 11.0, "mean_absolute_difference_in_changes_between_members_as_percent_of_their_mean_size": 10.2}, "PBEsol against r²SCAN": {"on_each_member's_sign": {"agree": 2, "disagree": 0, "too_close_to_tell": 2}, "on_each_pair's_order": {"agree": 5, "disagree": 0, "too_close_to_tell": 1}, "mean_difference": 0.035, "mean_absolute_difference_as_percent_of_the_mean_size": 19.8, "mean_absolute_difference_in_changes_between_members_as_percent_of_their_mean_size": 16.9}}}]}